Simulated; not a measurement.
{"fragment": "CH2C(O)N", "formula": "C2H2NO", "face": "Cu(111)", "about": "Part of a network of reactions for the thermal atomic layer deposition of Cu on itself. The slab was cut from the crystal at rev-vdW-DF2's lattice (a = 3.608 Å), and is 6.2 Å thick, with its lowest 50% of atoms held. In rev-vdW-DF2's tests of this slab with Cl, CO and an adatom, a finer k-mesh than the energies' moved an energy of adsorption by up to 0.02 eV (1.4%), a wider cell (where the site was the same) by 0.03 eV (2.2%), and more held layers by 0.04 eV (3.0%), where the percentages are of those energies' mean size.", "method": "Plane-wave PAW DFT. rev-vdW-DF2 made the structures and vibrations, from starts that learned potentials proposed, and r²SCAN+rVV10, optB88-vdW and RPBE are single points on those structures. optB88-vdW is close kin to rev-vdW-DF2, so their agreement shows little, and RPBE has no dispersion, so it binds large fragments too weakly. A star marks what is adsorbed. Each fragment is alone in its cell on a clean face, where a film that grows is crowded and rough. Energies are electronic, with no zero-point energy unless they say so. The slab is Cu64, with its lowest 32 atoms held, in a cell of 0.90 nm² by 22.5 Å, with a dipole correction. Its k-mesh is 2×2 shifted for structures and 4×4 shifted for energies, which are extrapolated from a Gaussian smearing of 0.2 eV. Each energy had a search for lower electronic states. rev-vdW-DF2's also tested for a magnet, and the other methods have spin only where it found one. Free molecules and solids were relaxed in rev-vdW-DF2 too, in cells and meshes of their own, and each method has one cutoff for them and the slab. Atoms count as bonded within 1.22 times the sum of their covalent radii plus 0.1 Å, and hollows of different stacking aren't told apart. Wavenumbers are with the slab held still, so by the reduced mass the stretch of a bond to one of its atoms is too low, by up to about half where that atom is much the lighter.", "search": "The learned potential PET-MAD relaxed 112 starts, which were made by docking it at random sites. It then tried 64 changes to the lowest. Another learned potential relaxed 144 more starts. DFT relaxed 4 of the proposed structures.", "known_errors": ["Against 9 binding energies of H, O and small molecules on Ru, Rh and Ir, derived from measurements, the mean absolute error was 0.33 eV (29% of the mean size) in rev-vdW-DF2, 0.49 (43%) in r²SCAN+rVV10, 0.33 (29%) in optB88-vdW and 0.29 (25%) in RPBE. In rev-vdW-DF2, all of them were too strong. RPBE's error is mostly that of NH₃ and two alkanes, which it binds too weakly or not at all. In rev-vdW-DF2, 7 differences between them of over 0.2 eV (0.61 on average) were 25% off, and 100% had the right sign. So rev-vdW-DF2 missed our pass mark (0.2 eV and 25%, with differences under 50% off and 85% right in sign). Trends between faces are barely tested. No measured case had a halogen, a precursor or a large ligand, or was on Mo or a compound.", "A random 75 early fragments were searched again, about three times as hard and from another seed. In rev-vdW-DF2 that found a state over 0.1 eV lower (3% of a mean formation energy) in 6 of them, by at most 0.8 eV. The larger ones among them had had about 50 to 65 starts on PET-MAD, where later ones have 112."], "first_starts_that_became_something_else_on_PET-MAD": {"cyclo[C(O)CH2N]*": 8}, "formation_energy_eV": {"reaction": "2 CH4(g) + NH3(g) + H2O(g) → CH2C(O)N* + 5.5 H2(g)", "rev-vdW-DF2": 4.21, "r²SCAN+rVV10": 4.23, "optB88-vdW": 4.12, "RPBE": 5.63, "range": "1.51 eV, 33% of their mean size (0.11 eV without RPBE)", "signs": "agree"}, "in_rev-vdW-DF2": {"bonded": "C to 1 Cu (×2); N to 3 Cu; O to 1 Cu", "bonds_to_the_slab_Å": {"C1–Cu(s)": [2.23], "C4–Cu(s)": [2.06], "N5–Cu(s)": [1.9, 1.93, 2.15], "O6–Cu(s)": [2.0]}, "own_bonds_Å": {"C1–H2": 1.09, "C1–H3": 1.09, "C1–C4": 1.46, "C4–N5": 1.37, "C4–O6": 1.31}, "bader_charge_e": -1.21, "bader_charges_e": {"C1": -0.19, "H2": 0.05, "H3": 0.04, "C4": 1.07, "N5": -1.09, "O6": -1.1}, "work_function_eV": {"clean": 5.02, "with_it": 5.14}, "d_band_centre_of_the_bonded_atoms_when_clean_eV": -2.44, "largest_move_of_a_slab_atom_Å": 0.21, "wavenumbers_cm-1": "92 144 217 260 281 347 505 641 678 693 863 934 985 1184 1262 1395 3015 3104", "poses_and_their_eV_above_it_on_the_structures_mesh": [["C to 1 Cu (×2); N to 3 Cu; O to 1 Cu", 0.0], ["C to 1 Cu; C to 2 Cu; N to 3 Cu; O to 2 Cu", 0.27], ["C to 1 Cu; C to 2 Cu; N to 3 Cu; O to 2 Cu", 0.29]], "structure_Å": "C1 0.00 0.00 2.03; H2 0.96 0.17 2.54; H3 -0.80 0.68 2.33; C4 -0.36 -1.40 1.81; N5 -1.58 -1.67 1.25; O6 0.55 -2.32 1.95; Cu(s) -0.28 -0.61 -0.10; Cu(s) -1.67 -3.14 0.05; Cu(s) -2.89 -0.75 0.16; Cu(s) 0.97 -3.05 0.13"}, "run_times": ["a search for a fragment's poses with the learned potential PET-MAD (70 atoms): 506 s on 16 vCPUs (Intel Xeon).", "relaxations with a learned potential, and not DFT (70 atoms): 12 s on one shared H100.", "rev-vdW-DF2 relaxation of a slab, 5 runs (64 to 70 atoms): 33 to 738 s each on 16 vCPUs (AMD EPYC, Intel Xeon).", "rev-vdW-DF2 single point on a slab, with a search for lower electronic states, 3 runs (64 to 70 atoms): 61 to 568 s each on 16 vCPUs (AMD EPYC, Intel Xeon).", "r²SCAN+rVV10 single point on a slab, with a search for lower electronic states, 2 runs (64 to 70 atoms): 156 to 210 s each on 16 vCPUs (AMD EPYC).", "optB88-vdW single point on a slab, with a search for lower electronic states, 2 runs (64 to 70 atoms): 51 to 137 s each on 16 vCPUs (AMD EPYC, Intel Xeon).", "RPBE single point on a slab, with a search for lower electronic states, 2 runs (64 to 70 atoms): 42 to 48 s each on 16 vCPUs (AMD EPYC).", "rev-vdW-DF2 force constants of an adsorbate by finite differences in the DFT code (70 atoms): 452 s on 16 vCPUs (AMD EPYC)."]}